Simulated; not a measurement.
{"formula": "Ca2PdZn2", "space_group": "Immm", "property": "surface energy and work function", "of": {"face": "(1 0 1)", "termination": "half a plane of Zn, with Ca at 1.29 Å beneath it as cut"}, "method": {"name": "r²SCAN on a slab", "program": "dft", "known_error": "In our r²SCAN tests, work functions were 0.2 eV too low on average and up to 0.7 (37 faces of 16 crystals), and five elements' mean surface energies within 21% of measurement; compounds' are untested."}, "notes": ["The surface stress is rough: in our test on one face of a metal, it went from 0.8 to 1.9 N/m with the mesh and the thickness.", "The cut leaves half of one plane on each side, and a face that ends in a whole plane can have very different values.", "The cut breaks 22.9 Ca–Zn (3.17 Å), 7.6 Ca–Ca (3.61 Å), 7.6 Ca–Pd (3.72 Å) and 7.6 Pd–Zn (2.63 Å) bonds per nm², for the two new faces together.", "The slab is bare and stoichiometric. A learned potential (PET-OMat) chose its cut and starting positions, from which r²SCAN relaxed it. A reconstruction may have been missed, and no other thickness was tried."], "structure": {"cell": {"a": 4.634, "b": 5.032, "c": 9.348}, "sites": [["Ca", "4i", 0, 0, 0.3113], ["Pd", "2b", 0, 0.5, 0.5], ["Zn", "4g", 0, 0.2494, 0]], "relaxed_in": "r²SCAN", "starting_structure": "a calculated one from the Alexandria database", "slab": {"atoms": 40, "thickness_A": 16.6, "surface_cell": {"a": 5.03, "b": 10.43, "gamma": 90.0}}}, "values": {"surface_energy_J_per_m2": 0.93, "work_function_eV": 3.33, "tensile_surface_stress_averaged_over_directions_N_per_m": 0.6, "outer_atoms_move_out_from_slab_middle_A": {"Zn": -0.26}}, "ground_state": {"method": "r²SCAN", "program": "dft", "energy_above_hull_meV_per_atom": 23, "magnetic_order": "none"}, "notes_on_the_results": {"notes": ["Another cut of this face gives 1.0 J/m², as the mean of its two sides."]}, "run_times": {"this_property": ["The learned potential PET-OMat, first guess at the structure, which DFT may not use (5 atoms): 10 s on 4 vCPUs (AMD EPYC).", "The learned potential PET-OMat, screening and relaxations of candidate slabs, 3 runs (at most 112 atoms): from 34 s (1 face) to 2.6 min (12 faces) on 16 vCPUs, summing to 3.9 min.", "r²SCAN relaxation in a fixed cell (20 atoms, 64 k-points, cell with vacuum, 4 steps): 70 s on 4 vCPUs (AMD EPYC 9R14).", "r²SCAN relaxation in a fixed cell, 3 runs (cell with vacuum): from 43 s (20 atoms, 64 k-points, 4 steps) to 1.9 min (40 atoms, 32 k-points, 5 steps) on 16 vCPUs (Intel Xeon), summing to 4.3 min.", "r²SCAN single point, 4 runs: from 28 s (5 atoms, 2,160 k-points) to 1.7 min (20 atoms, 132 k-points, cell with vacuum) on 4 vCPUs, summing to 4.6 min.", "r²SCAN single point, 4 runs: from 42 s (10 atoms, 1,056 k-points) to 76 s (40 atoms, 66 k-points, cell with vacuum) on 16 vCPUs (Intel Xeon), summing to 3.8 min.", "Together these used 3.6 vCPU-hours.", "These runs were for 4 cuts of its faces together."]}}